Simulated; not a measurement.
{"material": "amorphous La₀.₈Hf₀.₂O₁.₆ on monolayer MoS₂", "family": "amorphous insulators on monolayer channels", "design": {"channel": "MoS2", "host": "La", "guest": "Hf", "share": 0.2, "nitrogen": 0}, "what": "one cell of amorphous La₀.₈Hf₀.₂O₁.₆", "formula": "Hf7La28O56", "method": "Quenched from the melt with the learned potential PET-MAD, which also gave the vibrations, and relaxed with its cell in r²SCAN (our DFT code). The gap with vibrations is from one snapshot, so its difference from the gap at rest is noisy. A gap is at Γ. It passes over one filled level for every 20 anions, and up to as many empty ones that are spread over fewer than ten atoms. The optical permittivity is from r²SCAN in VASP.", "check_against_measurements": {"summary": "This method failed its check, against 20 barriers for holes by photoemission on MoS₂ and WS₂ of one or more layers. A change of insulator was 1.31 eV off (root mean square), where 0.5 was allowed and predicting no change gives 1.28. The values were 1.0 eV off, and the worst, one each of TiO₂ and ZnO, 2.5 eV. Three changes of channel on silica were 0.95 eV off, against 0.57. Six conduction edges by internal photoemission were from 0.4 eV too low to 1.4 eV too high. These figures are from before hydrogen was tethered to the anions in the melt. The channel's gap, which the barrier for electrons subtracts, is unchecked, as are the density, the permittivity and the bonds.", "properties": {}}, "caveats": ["By our own rule, a cell is partly crystallised if its cations' strongest Bragg peak is over half a perfect crystal's. Glassy ones have 0.15 to 0.4 of it, and some lie between.", "The hybrid's gaps of these glasses can miss those of real films by about 2 eV either way. Silica's is 9.9 eV against a measured 8.9 (Afanas'ev and Stesmans, 2000)."], "quench_ps": 14.1, "partly_crystallised": true, "density_g_cm3": 6.884, "optical_permittivity_zz": 4.321, "gap_ev": {"r2scan": 3.979, "hse06": 4.981, "dielectric_dependent_pbe0": 5.562, "dielectric_dependent_pbe0_with_vibrations": 5.652}, "cations": {"Hf": {"anions_around": 5.714, "median_bond_angstrom": 2.091}, "La": {"anions_around": 6.929, "median_bond_angstrom": 2.494}}, "largest_force_left_ev_angstrom": 0.053, "structure_from_learned_potential": {"lattice_angstrom": [[11.308, 0.0, 0.0], [0.0, 11.308, 0.0], [0.0, 0.0, 11.308]], "sites_fractional": [["La", 0.9458, 0.2684, 0.5815], ["O", 0.7625, 0.1339, 0.983], ["O", 0.0236, 0.7545, 0.4796], ["Hf", 0.628, 0.7943, 0.315], ["La", 0.5207, 0.5191, 0.8864], ["O", 0.6408, 0.9916, 0.2632], ["La", 0.6429, 0.7407, 0.6838], ["O", 0.1701, 0.3974, 0.8986], ["O", 0.0891, 0.8083, 0.7416], ["O", 0.139, 0.2294, 0.4999], ["O", 0.1698, 0.5148, 0.1297], ["La", 0.3698, 0.2699, 0.3989], ["O", 0.5623, 0.2051, 0.827], ["O", 0.4564, 0.8312, 0.3308], ["La", 0.2254, 0.8211, 0.4773], ["La", 0.3316, 0.6962, 0.1457], ["O", 0.3701, 0.5447, 0.2878], ["La", 0.9079, 0.786, 0.8774], ["Hf", 0.1828, 0.0121, 0.0247], ["O", 0.746, 0.6551, 0.9204], ["O", 0.012, 0.5971, 0.812], ["La", 0.4343, 0.0128, 0.2076], ["O", 0.6927, 0.4156, 0.9667], ["O", 0.5151, 0.73, 0.8527], ["O", 0.1604, 0.143, 0.7395], ["O", 0.7314, 0.8981, 0.9322], ["O", 0.2015, 0.7077, 0.3152], ["Hf", 0.6132, 0.7754, 0.0011], ["La", 0.8312, 0.4792, 0.7978], ["La", 0.1303, 0.482, 0.3371], ["La", 0.3092, 0.7609, 0.7741], ["La", 0.5051, 0.9685, 0.523], ["O", 0.7319, 0.4104, 0.2568], ["O", 0.9266, 0.596, 0.2803], ["La", 0.4013, 0.0742, 0.8074], ["O", 0.4105, 0.4622, 0.7086], ["O", 0.969, 0.4951, 0.5951], ["La", 0.9399, 0.2414, 0.9846], ["La", 0.7136, 0.2134, 0.3549], ["La", 0.2614, 0.3179, 0.0727], ["O", 0.4821, 0.8714, 0.0713], ["O", 0.9665, 0.354, 0.3767], ["O", 0.6272, 0.625, 0.3595], ["La", 0.2329, 0.3814, 0.6894], ["O", 0.8576, 0.7293, 0.6714], ["O", 0.4462, 0.3911, 0.0299], ["O", 0.0981, 0.9793, 0.5619], ["O", 0.863, 0.1774, 0.1905], ["La", 0.8934, 0.92, 0.5044], ["La", 0.0346, 0.1689, 0.3035], ["O", 0.5207, 0.4026, 0.4458], ["O", 0.2165, 0.9003, 0.1506], ["O", 0.2544, 0.6517, 0.9427], ["O", 0.268, 0.4341, 0.4925], ["O", 0.5041, 0.2273, 0.229], ["O", 0.1058, 0.1615, 0.0887], ["Hf", 0.0273, 0.6595, 0.6363], ["La", 0.5987, 0.2499, 0.0278], ["La", 0.5379, 0.4663, 0.2253], ["La", 0.8108, 0.5538, 0.1071], ["O", 0.9076, 0.9915, 0.7128], ["O", 0.5391, 0.6265, 0.0828], ["O", 0.8684, 0.2712, 0.785], ["O", 0.5739, 0.1556, 0.4983], ["O", 0.9458, 0.9435, 0.2863], ["O", 0.9443, 0.4461, 0.9958], ["O", 0.3395, 0.1094, 0.0218], ["O", 0.5729, 0.9659, 0.7185], ["O", 0.322, 0.0503, 0.4161], ["O", 0.0185, 0.9885, 0.9357], ["La", 0.8019, 0.9876, 0.1339], ["Hf", 0.0793, 0.9835, 0.7601], ["Hf", 0.2303, 0.1006, 0.5694], ["La", 0.417, 0.5749, 0.4927], ["O", 0.6515, 0.5288, 0.7037], ["O", 0.9886, 0.6891, 0.0412], ["O", 0.7245, 0.7776, 0.1593], ["O", 0.8776, 0.1208, 0.4575], ["O", 0.3239, 0.9553, 0.6467], ["O", 0.3647, 0.2137, 0.632], ["La", 0.5725, 0.3235, 0.6318], ["Hf", 0.1024, 0.5517, 0.9676], ["O", 0.2114, 0.6537, 0.6101], ["La", 0.8098, 0.5088, 0.4258], ["O", 0.4547, 0.7513, 0.5972], ["La", 0.0268, 0.7662, 0.2327], ["La", 0.7344, 0.0707, 0.7951], ["O", 0.2411, 0.9434, 0.8706], ["O", 0.2119, 0.3, 0.2692], ["O", 0.7573, 0.3354, 0.5312], ["O", 0.6879, 0.8478, 0.4743]]}, "structure_after_r2scan": {"lattice_angstrom": [[11.218, -0.117, 0.143], [-0.117, 11.677, 0.103], [0.143, 0.103, 11.116]], "sites_fractional": [["La", 0.9477, 0.2759, 0.5767], ["O", 0.7578, 0.1348, 0.9863], ["O", 0.0248, 0.7658, 0.4717], ["Hf", 0.6195, 0.7936, 0.3169], ["La", 0.5166, 0.5269, 0.8854], ["O", 0.6328, 0.9858, 0.2694], ["La", 0.6457, 0.7432, 0.6797], ["O", 0.1587, 0.3927, 0.8968], ["O", 0.0922, 0.8051, 0.7412], ["O", 0.1435, 0.2203, 0.5012], ["O", 0.1679, 0.5024, 0.1249], ["La", 0.3688, 0.2707, 0.3982], ["O", 0.5641, 0.1994, 0.8241], ["O", 0.4443, 0.8281, 0.3381], ["La", 0.2362, 0.8246, 0.457], ["La", 0.3311, 0.6952, 0.1421], ["O", 0.366, 0.5496, 0.2929], ["La", 0.9099, 0.7819, 0.8772], ["Hf", 0.1823, 0.012, 0.0284], ["O", 0.7439, 0.6578, 0.9204], ["O", 0.0151, 0.5952, 0.805], ["La", 0.4316, 0.0112, 0.2075], ["O", 0.6868, 0.4199, 0.9555], ["O", 0.5152, 0.7337, 0.8562], ["O", 0.1677, 0.1291, 0.746], ["O", 0.7349, 0.8979, 0.9353], ["O", 0.1919, 0.7035, 0.3022], ["Hf", 0.6154, 0.7753, 0.0028], ["La", 0.8302, 0.4828, 0.7918], ["La", 0.1285, 0.4813, 0.336], ["La", 0.3107, 0.7637, 0.7683], ["La", 0.5174, 0.9757, 0.5196], ["O", 0.7282, 0.4197, 0.2578], ["O", 0.922, 0.5951, 0.2864], ["La", 0.4044, 0.0688, 0.8069], ["O", 0.4077, 0.4557, 0.7129], ["O", 0.9677, 0.5071, 0.5812], ["La", 0.9378, 0.2512, 0.9861], ["La", 0.7189, 0.2259, 0.355], ["La", 0.2573, 0.3155, 0.067], ["O", 0.4849, 0.8634, 0.0803], ["O", 0.9666, 0.3461, 0.3725], ["O", 0.6193, 0.6294, 0.3675], ["La", 0.2322, 0.3646, 0.6928], ["O", 0.8612, 0.7294, 0.6669], ["O", 0.4436, 0.3951, 0.03], ["O", 0.1035, 0.9761, 0.5629], ["O", 0.8614, 0.1789, 0.1928], ["La", 0.8974, 0.9235, 0.5068], ["La", 0.0355, 0.1672, 0.3035], ["O", 0.5189, 0.4027, 0.4475], ["O", 0.22, 0.9132, 0.1634], ["O", 0.2589, 0.6447, 0.9381], ["O", 0.2593, 0.4316, 0.4986], ["O", 0.5078, 0.2282, 0.2287], ["O", 0.1031, 0.1592, 0.0822], ["Hf", 0.0307, 0.6644, 0.6274], ["La", 0.5951, 0.2555, 0.0232], ["La", 0.5309, 0.4681, 0.2266], ["La", 0.8106, 0.557, 0.1089], ["O", 0.91, 0.9793, 0.722], ["O", 0.5396, 0.6271, 0.0872], ["O", 0.8755, 0.2779, 0.7855], ["O", 0.5796, 0.1601, 0.5025], ["O", 0.9457, 0.9489, 0.2864], ["O", 0.9371, 0.4488, 0.9941], ["O", 0.3424, 0.1082, 0.0204], ["O", 0.5809, 0.966, 0.7171], ["O", 0.3288, 0.0545, 0.411], ["O", 0.02, 0.971, 0.9455], ["La", 0.8001, 0.9905, 0.1371], ["Hf", 0.0829, 0.9744, 0.7647], ["Hf", 0.234, 0.094, 0.5691], ["La", 0.4151, 0.5715, 0.503], ["O", 0.6526, 0.5365, 0.6935], ["O", 0.9931, 0.6811, 0.0417], ["O", 0.7272, 0.7795, 0.1642], ["O", 0.8766, 0.1232, 0.4675], ["O", 0.3315, 0.9554, 0.6421], ["O", 0.3663, 0.2112, 0.6316], ["La", 0.5702, 0.3217, 0.6368], ["Hf", 0.1019, 0.5487, 0.9644], ["O", 0.2151, 0.6656, 0.5944], ["La", 0.7957, 0.5172, 0.4347], ["O", 0.4572, 0.7483, 0.5995], ["La", 0.0157, 0.7679, 0.237], ["La", 0.739, 0.0681, 0.7976], ["O", 0.2447, 0.937, 0.8761], ["O", 0.213, 0.3001, 0.2674], ["O", 0.7581, 0.3413, 0.5363], ["O", 0.689, 0.8456, 0.4721]]}, "run_times": ["r²SCAN and HSE06 on the channel in our DFT code, 2 runs (3 to 12 atoms): 8 to 30 s each on 16 vCPUs (AMD EPYC, Intel Xeon).", "melt, quench and vibrations of the glass with PET-MAD, 6 runs (91 atoms): 1,328 to 1,493 s each on 4 vCPUs (AMD EPYC).", "r²SCAN relaxation of the glass in our DFT code, 6 runs (91 atoms): 168 to 348 s each on 16 vCPUs (AMD EPYC, Intel Xeon).", "levels of the glass in our DFT code, once with HSE06 and twice with dielectric-dependent PBE0, 6 runs (91 atoms): 283 to 843 s each on 16 vCPUs (AMD EPYC, Intel Xeon).", "melt and quench of the film with PET-MAD, 16 runs (116 atoms): 795 to 1,957 s each on 4 vCPUs (AMD EPYC, Intel Xeon).", "relaxation of the sheet on the film with PET-MAD and D3, 16 runs (152 atoms): 352 to 572 s each on 4 vCPUs (AMD EPYC).", "r²SCAN+rVV10 relaxation of the stack in our DFT code, 16 runs (152 atoms): 82 to 205 s each on 16 vCPUs (AMD EPYC, Intel Xeon)."]}